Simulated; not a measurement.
{"formula": "CsKNaF3", "space_group": "P2_1/m", "property": "effective masses", "method": {"name": "r²SCAN without spin–orbit coupling or phonons, as the bare bands' conductivity masses, averaged over each edge's carriers at 300 K", "program": "The DFT code and BoltzTraP2 26.3.1", "known_error": "We have no test on bands as narrow as its holes', whose masses depend strongly on the functional, and whose real carriers often hop as small polarons, while in our tests the electrons' masses of 12 semiconductors were 8% off HSE06's."}, "notes": ["A carrier's mass is the harmonic mean over directions.", "The distance to the next band is the least at one k-point, among the states within 0.1 eV of the edge.", "The remaining notes are on the crystal's structure and ground state.", "The gap of a halide in r²SCAN is typically 25 to 35% too narrow, by our tests."], "structure": {"cell": {"a": 6.507, "b": 3.92, "c": 9.214, "beta": 102.63}, "sites": [["Cs", "2e", 0.1555, 0.25, 0.1831], ["K", "2e", 0.7369, 0.25, 0.4446], ["Na", "2e", 0.3763, 0.25, 0.8591], ["F", "2e", 0.0715, 0.25, 0.6725], ["F", "2e", 0.5347, 0.25, 0.6654], ["F", "2e", 0.6904, 0.25, 0.0386]], "relaxed_in": "r²SCAN", "starting_structure": "a calculated one from the Alexandria database"}, "values": {"electron_mass_mₑ": 0.52, "electron_masses_by_direction_mₑ": {"at 6° from the normal to the ab plane": 0.47, "at 6° from a": 0.53, "along b": 0.56}, "electron_density_of_states_mass_mₑ": 0.51, "effective_density_of_conduction_states_at_300_K_per_cm3": 9.2e+18, "conduction_bottom_at": "Γ", "distance_to_the_next_conduction_band_eV": 0.89, "hole_mass_mₑ": 5.5, "hole_masses_by_direction_mₑ": {"at 2° from a": 2.5, "along b": 8.0, "at 2° from the normal to the ab plane": 47}, "hole_density_of_states_mass_mₑ": 6.2, "effective_density_of_valence_states_at_300_K_per_cm3": 3.9e+20, "valence_top_at": "Γ", "distance_to_the_next_valence_band_eV": 0.0}, "ground_state": {"method": "r²SCAN", "program": "dft", "energy_above_hull_meV_per_atom": 35, "magnetic_order": "none"}, "run_times": {"this_property": ["r²SCAN single point with band energies, 5 runs (12 atoms, 48 k-points): from 6 s (bands at 320 k-points) to 9 s (bands at 74 k-points) on 16 vCPUs (Intel Xeon), summing to 38 s.", "BoltzTraP2, band interpolation and Boltzmann transport (12 atoms, 10 bands, 393 irreducible k-points): 8 s on 4 vCPUs (Intel Xeon).", "Together these used 11 vCPU-minutes."]}}